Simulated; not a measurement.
{"formula": "Bi2O2Se", "space_group": "I4/mmm", "property": "a calculation that gave no result", "of": {"calculation": "a search for hops corrected by DFT", "settings": {"ion": "O", "by": "vacancy", "directions": 3}}, "method": {"name": "a search for hops corrected by DFT, for the crystal as relaxed in r²SCAN", "program": "UPET 0.3.1, and the DFT code"}, "notes": ["The remaining notes are on the crystal's structure and ground state.", "Without spin–orbit coupling, the gap in r²SCAN of a compound of Pb, Bi or Po can be far wider than the real one, as it is in PbTe and Bi₂Te₃.", "With spin–orbit coupling a gap in r²SCAN is usually too narrow, so it needn't be nearer the real one than the gap without."], "structure": {"cell": {"a": 3.893, "c": 12.287}, "sites": [["Bi", "4e", 0, 0, 0.3524], ["O", "4d", 0, 0.5, 0.25], ["Se", "2a", 0, 0, 0]], "relaxed_in": "r²SCAN", "starting_structure": "a calculated one from the Materials Project"}, "ground_state": {"method": "r²SCAN", "program": "dft", "energy_above_hull_meV_per_atom": 0, "magnetic_order": "none"}, "notes_on_the_results": {"notes": ["No barrier is given for O by vacancies in all three directions, since DFT didn't settle the saddle in 10 steps from the learned potential's structure. The search ran in the learned potential PET-MAD, in a supercell of 45 atoms that repeats every 10.3 Å, with the crystal's lattice held. The vacancy is made by removing O²⁻, against a uniform background charge. Energies are counted from the vacancy's lowest form, and the potential's values, in the same supercell, are in brackets. Those come from structures that the potential relaxed and DFT didn't. The hop calculated in r²SCAN is one of 6.14 Å along c, with its saddle at 3.06 eV (3.62). DFT's steps broke off before they had settled the saddle at 3.06 eV, so that energy is only the last step's, and is no result. The potential's own energies, on structures that it relaxed and DFT didn't, give 3.62 eV in this supercell. Taken as they stand, DFT's give a path in all three directions at 3.06 eV. That figure comes from a run that broke down, so it is no result. The path also needs 1 other kind of hop, with a lower saddle, which only the potential calculated. The potential's own figures are also in doubt, since the vacancy's forms shift against each other by 0.67 eV between supercells of 45 and 270 atoms. Within one search, any second potential only recalculates the energies, with no atom moved, and its figures aren't given here."]}, "run_times": {"this_calculation": ["The learned potential PET-MAD, relaxations and nudged elastic bands for a vacancy's hops (44 atoms, at least 3 paths, minima and saddles relaxed again with 269 atoms): 5.0 min on 16 vCPUs (AMD EPYC).", "The learned potential PET-MAD, finite-difference Hessian to precondition DFT's steps, 2 runs (44 atoms): 20 to 54 s each on 4 vCPUs.", "r²SCAN single point, 20 runs (44 atoms, 4 k-points, charged cell): 41 s to 2.0 min each on 4 vCPUs (Intel Xeon), summing to 21 min.", "Together these used 2.8 vCPU-hours."]}}